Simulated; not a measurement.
{"formula": "ZrAgAl2", "space_group": "P4/mmm", "property": "orbital make-up of the electronic states", "method": {"name": "r²SCAN, with Löwdin's projections of the states", "program": "our DFT code", "known_error": "In our tests on 61 crystals, our DFT code and VASP agreed within 0.05 eV on a centre and 1 point on a share nine times in ten, but another choice of orbitals often changes a share by 10 to 60% of itself, and typically moves a centre by 0.1 eV, or by 0.3 for an early metal's d and 0.7 for a metal's p."}, "notes": ["Our DFT code projects the states on free atoms' orbitals, made orthogonal by Löwdin's method, and our own script averages over energy, so counts and shares are approximate.", "A shell's centre is the mean energy of the middle 80% of its filled states, over all its element's atoms, and its marks are the means around their 10% and 90% points. Its count includes its share of the bonds, so a formally empty shell has one too.", "Energies are from the Fermi level, and states are counted down to −12 eV, or −17 for Zr 4d and Al 3p. A shell may have gaps between its marks, so its centre is a mean and needn't be a level. Weight in a distant band can pull a mark far out, and the centre too.", "Densities of states are of both spins, and are converged to about 5%, except beside narrow peaks and in dips. Those at the Fermi level are averaged over about 0.1 eV, so beside a steep edge they take in its tail.", "The rest of the states lies in shells that aren't named, such as most elements' outer s, or in no orbital, as between the atoms. Most metals' empty p shells aren't projected on, so their neighbours' counts and shares take in part of that weight."], "values": {"filled_shells": {"Zr 4d": {"electrons_per_atom": 3.4, "centre_eV": -1.95, "lower_mark_eV": -5.7, "upper_mark_eV": -0.4}, "Ag 4d": {"electrons_per_atom": 9.7, "centre_eV": -5.36, "lower_mark_eV": -6.1, "upper_mark_eV": -3.9}, "Al 3p": {"electrons_per_atom": 2.2, "centre_eV": -3.1, "lower_mark_eV": -6.7, "upper_mark_eV": -0.8}}, "states_at_the_fermi_level_per_eV_per_atom": 0.34, "mean_states_per_eV_per_atom_in_ranges_from_the_fermi_level": {"−1.5 to 0 eV": 0.56, "−0.3 to 0 eV": 0.36, "0 to 0.3 eV": 0.34, "0 to 1.5 eV": 0.31}, "shares_at_the_fermi_level_percent": {"Zr 4d": 60, "Al 3p": 27, "Ag 4d": 5, "the rest": 8}, "states_at_the_fermi_level_per_eV_per_atom_of_its_element": {"Zr 4d": 0.83, "Ag 4d": 0.071, "Al 3p": 0.18}}, "structure": {"cell": {"a": 4.211, "c": 3.981}, "sites": [["Zr", "1a", 0, 0, 0], ["Ag", "1c", 0.5, 0.5, 0], ["Al", "2e", 0, 0.5, 0.5]], "relaxed_in": "r²SCAN", "starting_structure": "a calculated one, made by putting other elements into a structure from the Materials Project or the Crystallography Open Database and relaxing it with the learned potential PET-OMat"}, "ground_state": {"method": "r²SCAN", "program": "our DFT code", "energy_above_hull_meV_per_atom": 68, "magnetic_order": "none"}, "notes_on_the_results": {"notes": ["Within 1.5 eV of the Fermi level the density of states, per eV and atom and averaged over about 0.1 eV, is highest (0.79) at −1.30 eV. Within 1.5 eV of the Fermi level it is lowest (0.19) at +1.00 eV."]}, "run_times": {"this_property": ["Our DFT code, r²SCAN single point with density of states (4 atoms, 9×9×9 k-mesh, 4,352-point k-mesh for the density of states): 13 s on 4 vCPUs (AMD EPYC)."]}}